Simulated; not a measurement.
{"formula": "Cs2MgVF6", "space_group": "Fm-3m", "property": "relaxed structure and formation energy", "method": {"name": "r²SCAN+U (U = 1 eV on V)", "program": "dft", "known_error": "On oxides and halides with a U in our tests, it missed measured formation enthalpies by 0.03 eV per atom and volumes by 1% on average. Its competing phases and elements may have used any of our builds. Put on one zero, their energies agreed within 0.13 meV per atom in nine of ten, but about one magnetic run in fifty ended in another state."}, "notes": ["A learned potential took the relaxation's first steps, and DFT finished it. No distortion of lower symmetry was looked for, except any that an order of spins or orbitals brings, so the crystal may be unstable against one.", "The hull is built from a list of measured and predicted phases of these elements, in the same method. Most of those were relaxed by a learned potential and then loosely by DFT, which in a few left the potential's cell as it was.", "The energies of the metals with a U, and of O₂, F₂ and Cl₂, each have a shift that is fitted to measured formation enthalpies.", "In our tests on fluorides of Cr and Co, the method favoured the metal's higher valence by about 0.2 eV per metal atom, which bears on the energy above the hull.", "The formation energy is relative to bcc Cs, hcp Mg, V's fitted energy and F₂'s fitted energy.", "In our tests on five chlorides and bromides, the gap in r²SCAN with a U was up to 1.5 eV too narrow. We have tested no fluoride, whose gap may be several eV too narrow.", "r²SCAN+U can choose the wrong magnetic order, or give one to a crystal that really has none."], "caution": "Some of these results are doubtful; see the notes after them.", "values": {"formation_energy_eV_per_atom": -3.256, "energy_above_hull_meV_per_atom": 26, "band_gap_eV": 3.68, "gap_is_direct": true, "least_direct_gap_eV": 3.68, "density_g_per_cm3": 4.98, "volume_Å3_per_atom": 15.16, "magnetic_order": "ferromagnetic", "kind_of_order_is_decided_in_this_method": false, "net_moment_μB_per_formula_unit": 3.0, "dimensions_of_bonding": 3, "is_polar": false, "nearest_neighbours_Å": {"Mg–F": 2.07, "V–F": 2.16, "Cs–F": 2.99}, "neighbours": {"Cs": "12 F at 2.99 Å [CsF₁₂ cuboctahedron]", "Mg": "6 F at 2.07 Å [MgF₆ octahedron]", "V": "6 F at 2.16 Å [VF₆ octahedron]", "F": "1 Mg at 2.07 Å, 1 V at 2.16 Å and 4 Cs at 2.99 Å"}, "shortest_distances_of_other_pairs_Å": {"Cs–Mg": 3.67, "Cs–V": 3.67}, "lowest_mixture_of_other_formulas": [{"formula": "CsVF3", "space_group": "P6_3/mmc", "share_of_atoms": 0.5, "formation_energy_eV_per_atom": -3.048, "structure_is_by_analogy": true}, {"formula": "Cs7Mg6F19", "space_group": "C2/m", "share_of_atoms": 0.457, "formation_energy_eV_per_atom": -3.485, "structure_is_by_analogy": true}, {"formula": "MgF2", "space_group": "P4_2/mnm", "share_of_atoms": 0.043, "formation_energy_eV_per_atom": -3.849, "structure_is_from": "the Materials Project"}], "energy_above_that_mixture_meV_per_atom": 26}, "structure": {"cell": {"a": 8.464}, "sites": [["Cs", "8c", 0.25, 0.25, 0.25], ["Mg", "4a", 0, 0, 0], ["V", "4b", 0.5, 0.5, 0.5], ["F", "24e", 0.2445, 0, 0]], "relaxed_in": "r²SCAN+U (U = 1 eV on V)", "before_relaxation": {"source": "a calculated one from the Alexandria database", "space_group": "Fm-3m", "cell": {"a": 8.595}, "sites": [["Cs", "8c", 0.25, 0.25, 0.25], ["Mg", "4a", 0, 0, 0], ["V", "4b", 0.5, 0.5, 0.5], ["F", "24e", 0.244, 0, 0]]}}, "notes_on_the_results": {"notes": ["Another state ties with parallel spins, which are shown by convention.", "The lowest orders that were compared lie within 1 meV per magnetic atom of each other, so in this method the crystal would order only below about 10 K, if at all, unless other pairs of spins couple more strongly.", "Through its 6 F, Mg shares corners with 6 V. Through its 6 F, V shares corners with 6 Mg. That count leaves out Cs.", "Another structure of this formula, one built by analogy with a form of Cs₂NaVF₆, in space group R-3m, lies 21 meV per atom below the crystal. That structure has a formation energy of −3.277 eV per atom and 16.3 Å³ per atom, and is listed with 20 atoms in its primitive cell. On its own mesh of k-points, that structure's gap is 3.3 eV in r²SCAN+U (a full calculation may find another magnetic order, and a gap that differs by about 1 eV).", "The magnetic order is undecided, since the lowest states are too close to rank with confidence.", "The gap depends on the order: in r²SCAN+U and on the same k-points, another state, with opposed spins and no net moment, has a gap that is 0.08 eV wider.", "Occupations of the d shells' natural orbitals, out of 1 for each spin, with U = 1 eV on V: V, majority 1.00 × 3, 0.10 × 2 and minority 0.09 × 2, 0.03 × 3.", "The band gap is direct, at X. Both edges of the gap belong to the majority spin."]}, "run_times": {"relaxation_and_ground_state": ["The learned potential PET-OMat, first guess at the structure, which DFT may not use (10 atoms): 11 s on 4 vCPUs (AMD EPYC).", "r²SCAN+U single point, 6 runs (spin-polarised): from 9 s (10 atoms, 4×4×4 k-mesh, light settings) to 25 s (10 atoms, 432 k-points) on 4 vCPUs (Intel Xeon), summing to 1.7 min.", "r²SCAN+U single point (20 atoms, 216 k-points, spin-polarised): 22 s on 16 vCPUs (Intel Xeon).", "r²SCAN+U relaxation (10 atoms, 4×4×4 k-mesh, spin-polarised, 5 steps): 29 s on 4 vCPUs (Intel Xeon).", "r²SCAN+U single point (10 atoms, 4×4×4 k-mesh, light settings): 6 s on 4 vCPUs (Intel Xeon).", "r²SCAN+U single point with band energies, 3 runs (10 atoms, 432 k-points, spin-polarised): from 28 s (bands at 26 k-points) to 34 s (bands at 32 k-points) on 4 vCPUs (Intel Xeon), summing to 93 s.", "Together these used 22 vCPU-minutes."]}}